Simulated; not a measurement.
{"formula": "LaTmO3", "space_group": "Pnma", "property": "doping limits", "method": {"name": "r²SCAN supercells of the charged native defects, at one k-point, corrected for their size, and set against HSE06's band edges", "program": "VASP 6.6.1, with our DFT code for the band edges and the permittivity, and pydefect 0.10.1 for the correction", "known_error": "Where two crystals' limits differed by 0.75 eV or more, the one with the lower value had reached the higher measured carrier density in 26 of 26 p-type pairs, mostly against three oxides, and 36 of 47 n-type ones, and in wide gaps the limits can be too hopeful by 0.7 eV or more."}, "notes": ["The limits are from vacancies of La, Tm and O; interstitial La, Tm and O; the antisites O on La, O on Tm, La on O and Tm on O. Net charges are in brackets, with any spin. With its electrons paired, each is taken at its usual charges, or, if it has none, at growing charges of both signs, up to one that is too great for it, and beyond 4 only as far as its ions' full charges lead. Unpaired electrons are tried where one of those states has a level for them. A listed state needn't be the defect's stable one anywhere in the gap, and at a high charge may include carriers that the host traps beside it. The supercell has 80 atoms, and its images lie 11.7 Å apart. There, at one mean-value k-point, away from Γ, VASP relaxed 87 defect structures with PBEsol, and then, with r²SCAN, each defect's best at each charge that it held. A relaxation stops, often at its first step in the second functional, once it is predicted to gain under 4 meV more in the first or 8 meV in the second, and that gain is counted. One that runs out of steps may have up to 50 meV left. The size correction (after Kumagai and Oba) uses a static permittivity of 27 to 38 by axis.", "A limit is the Fermi level at which the first of these native defects costs nothing, and says nothing of whether a dopant dissolves or is shallow.", "The remaining notes are on the crystal's structure and ground state.", "Tm is calculated as trivalent, with its 4f electrons held in the core, so their moment and levels are left out. Its PAW file is pslibrary's, regenerated with an added f projector that was set by agreement with VASP.", "Tm's empty 4f level may really lie below the conduction band, and narrow the gap.", "The gap in r²SCAN is usually too narrow, unless a real 4f level lies inside it."], "caution": "Some of these results are doubtful; see the notes after them.", "structure": {"cell": {"a": 6.017, "b": 8.394, "c": 5.828}, "sites": [["La", "4c", 0.0487, 0.25, 0.4854], ["Tm", "4a", 0, 0, 0], ["O", "4c", 0.4485, 0.25, 0.6212], ["O", "8d", 0.196, 0.5645, 0.6944]], "relaxed_in": "r²SCAN", "starting_structure": "a calculated one from the Materials Project"}, "values": {"host_band_gap_eV": 6.45, "p_type_limit_above_valence_band_eV": 0.79, "n_type_limit_below_conduction_band_eV": 1.0, "growth_for_these_limits": "the best for each doping"}, "ground_state": {"method": "r²SCAN", "program": "our DFT code", "energy_above_hull_meV_per_atom": 0, "magnetic_order_without_4f_moments": "none"}, "notes_on_the_results": {"notes": ["Aligned by the mean electrostatic potential, HSE06's valence-band top lies 0.73 eV below r²SCAN's, and its conduction-band bottom 0.66 eV above r²SCAN's, whose gap is 5.07 eV with the supercell's settings. The 4f electrons of Tm are held in the core, so any band edge, level or trapping that they would bring is left out. The chemical potentials are bounded by the crystal's competing phases, calculated in our DFT code with r²SCAN at 0 K, and by O₂ at 1000 K and 1 bar, with free energies from CODATA and the NIST-JANAF tables. Any lower form of its own formula is ignored.", "p-type limit: 0.79 eV, counted from the valence-band top into the gap. With the Fermi level there, the O vacancy (2+) costs nothing. This is in the growth that favours p-type doping most, with chemical potentials, counted from the elements at 0 K, of −7.56 eV for La, −8.41 eV for Tm and −1.10 eV for O, in equilibrium with O₂ gas at 1000 K and 1 bar and solid La₂O₃ from the Materials Project.", "In that growth, with the Fermi level at the valence-band top, the formation energies, in the order in which the donors would pin it, are −1.57 eV for the O vacancy (2+), −0.51 eV for Tm on O (5+), −0.30 eV for La on O (5+), −0.04 eV for interstitial Tm (3+), 1.15 eV for interstitial La (3+), 2.10 eV for Tm on O (4+, spin 1/2), 2.64 eV for La on O (4+, spin 1/2), 1.67 eV for the O vacancy (+, spin 1/2), 5.57 eV for Tm on O (3+), 6.40 eV for La on O (3+), 4.58 eV for interstitial Tm (2+, spin 1/2), 5.53 eV for interstitial La (2+, spin 1/2), 10.04 eV for Tm on O (2+, spin 1/2), 10.77 eV for La on O (2+, spin 1/2), 5.78 eV for O on Tm (+, spin 1), 6.11 eV for O on La (+), 14.96 eV for Tm on O (+, spin 1) and 15.34 eV for La on O (+). For a lower form of La on O (5+) there is only a rough estimate from PBEsol, by which it would pin the Fermi level later. Around the O vacancy (2+), its 2 nearest Tm (at first 2.24 Å away) move about 0.25 Å outwards, and its 2 nearest La (at first 2.37 to 2.53 Å away) move about 0.2 Å outwards.", "n-type limit: 1.00 eV, counted from the conduction-band bottom into the gap. With the Fermi level there, the La vacancy (3−) costs nothing. This is in the growth that favours n-type doping most, with chemical potentials, counted from the elements at 0 K, of 0.00 eV for La, −0.81 eV for Tm and −6.15 eV for O, in equilibrium with elemental La and solid Tm₂O₃ from the Materials Project.", "In that growth, with the Fermi level at the conduction-band bottom, the formation energies, in the order in which the acceptors would pin it, are −3.00 eV for the La vacancy (3−), −1.58 eV for interstitial O (2−), −2.26 eV for the Tm vacancy (3−), −3.13 eV for O on La (5−), −2.35 eV for O on Tm (5−), 0.03 eV for O on La (4−, spin 1/2), 1.12 eV for O on Tm (4−, spin 1/2), 2.20 eV for La on O (4−, spin 1/2), 3.32 eV for Tm on O (4−, spin 1/2), 3.13 eV for La on O (3−), 2.19 eV for the La vacancy (2−, spin 1/2), 3.38 eV for O on La (3−), 4.16 eV for Tm on O (3−, spin 1), 4.83 eV for O on Tm (3−), 3.89 eV for the Tm vacancy (2−, spin 1/2), 4.23 eV for La on O (2−, spin 1/2), 5.08 eV for Tm on O (2−, spin 1/2), 2.88 eV for interstitial O (−, spin 1/2), 8.42 eV for O on La (2−, spin 1/2), 9.32 eV for O on Tm (2−, spin 1/2), 5.61 eV for La on O (−), 6.06 eV for Tm on O (−), 13.38 eV for O on La (−, spin 1) and 14.21 eV for O on Tm (−). Around the La vacancy (3−), its 6 nearest O (at first 2.37 to 2.77 Å away) move by 0.2 to 0.5 Å outwards.", "HSE06 often falls short in a gap this wide. DD-RSH-CAM, a hybrid whose exact exchange follows the crystal's screening in r²SCAN, puts the band edges 7.7 eV apart, by our DFT code and without spin–orbit coupling. In oxides that is often 0.5 eV or more too wide. With its edges in place of HSE06's, the same defects would give a p-type limit of 1.59 eV and an n-type limit of 1.49 eV. In our tests on four oxides and nitrides, published n-type limits lay within about 0.2 eV of DD-RSH-CAM's, and three p-type ones between the two hybrids'.", "O on La (3+), O on La (2+), O on Tm (3+) and O on Tm (2+) are left out, since each doesn't hold that charge here, and takes electrons from the valence band or from distant atoms. Whether a defect holds a charge was tested only in PBEsol or r²SCAN, so a state that is left out might be held with the Fermi level between r²SCAN's band edge and HSE06's. One of the runs for O on Tm (5−) gave no usable energy, so a cheaper form may have been missed. A hole or an electron in a wide orbital that is made of a band's own states is taken to move with that band's edge from r²SCAN to HSE06. The formation energies above include that change, which is 0.73 eV for the Tm vacancy (2−, spin 1/2).", "The remaining notes are on the crystal's structure and ground state.", "Learned potentials relaxed some other structures of this formula and put them higher, and DFT didn't calculate them, so one may still be lower."]}, "run_times": {"this_property": ["Our DFT code, r²SCAN single point (20 atoms, 36 k-points): 16 s on 4 vCPUs (Intel Xeon Platinum 8259CL).", "Our DFT code, HSE06 single point with band energies (20 atoms, 24 k-points, bands at 2 k-points): 2.2 min on 16 vCPUs (Intel Xeon).", "Our DFT code, r²SCAN single point with band energies (20 atoms, 64 k-points, bands at 4 k-points): 24 s on 4 vCPUs (Intel Xeon 6975P-C).", "Our DFT code, r²SCAN DFPT Γ-point phonons, permittivity and Born charges with their ground state (20 atoms, 36 k-points, 144-point k-mesh for the field's response in a reduced basis): 3.9 min on 16 vCPUs (AMD EPYC).", "pydefect, finite-size charge corrections, 135 runs: 2 to 4 s each on 4 vCPUs (AMD EPYC), summing to 6.0 min.", "Our DFT code, r²SCAN DFPT permittivity and Born charges with their ground state (20 atoms, 36 k-points, 144-point k-mesh for the field's response in a reduced basis): 9.3 min on 4 vCPUs (Intel Xeon Platinum 8488C).", "Our DFT code, RPA@r²SCAN dielectric matrix at one q-point with its ground state (20 atoms, 2 k-points, 1,228 empty bands, 150 eV screening cutoff): 17 s on 16 vCPUs (AMD EPYC).", "Our DFT code, DD-RSH-CAM single point (20 atoms, 24 k-points): 72 s on 16 vCPUs (Intel Xeon Platinum 8488C).", "Our DFT code, DD-RSH-CAM's screened stand-in single point with band energies (20 atoms, 24 k-points, bands at 2 k-points): 1.8 min on 16 vCPUs (Intel Xeon).", "Its runs, timed or not, include those on the perfect crystal, and any on an element, but not those behind its hull of competing phases."]}}